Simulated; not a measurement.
{"material": "amorphous SiO₂/largely crystalline HfO₂ with an oxide layer of 75% Pa and 25% Ga", "family": "dipole layers between amorphous silica and largely crystalline hafnia", "design": {"dopant": "Pa", "codopant": "Ga", "share": 25}, "added_cations_1e14_per_cm2": {"Ga": 1.81, "Pa": 5.44}, "method": "Learned potentials made this structure. NEP89 quenched the two films, and PET-MAD relaxed them, and then, with every mass set to 25 u, melted the middle of the stack at 5000 K, held it at 3200 K for 4.5 ps, cooled it to 1400 K in 9 ps and then to 100 K, and relaxed it. r²SCAN at 500 eV (PAW, Γ point, dipole correction) then relaxed it for up to 12 steps, towards 0.12 eV/Å. Atoms tagged 0 stayed where the potentials put them, and those tagged 2 moved as one body. The undoped stacks' and crystalline oxides' values were calculated beforehand in the DFT code, with the same PAW files. A threshold shift is the vacuum step of a blank, which is the same stack with a layer of HfO₂, less this stack's.", "check_against_measurements": "This method missed its check: for six elements, differences between mean shifts were 0.32 V off, where 0.25 was allowed and predicting no change gives 0.44. That supports a large change's direction, and not its size. The other quantities are unchecked. No measured shift was compared for Ga. No measured shift was compared for Pa.", "limits": "There is no silicon channel, gate metal or fixed charge, and the layer was put at the interface by hand. The potentials have no explicit long-range electrostatics. PET-MAD's energies favour large dipoles more than r²SCAN's do, so it probably exaggerates differences between layers. The slab's free faces can set its gap. The melt's height is fixed by an assumed volume for each oxide, which the added thickness mostly repeats.", "note": "This is one small glass. Its step scatters from glass to glass by 0.6 to 1.2 V, depending on the layer, so only the mean of many is a prediction. A state's shares are as the DFT code divides it among the atoms, and another division would give other shares.", "zero_of_the_shifts": "The blank only adds HfO₂ to HfO₂, which should shift nothing, yet its vacuum step lies 0.26 ± 0.05 V from that of the stack with no layer, for an unknown cause. So the zero of these shifts is unsure by about that much, and those from the blank were mostly more negative than the measured ones. This layer's mean shift is negative from the blank and positive from the stack with no layer, so the calculation doesn't show which way it moves a threshold.", "threshold_shift_of_all_cells_V": {"mean": -0.136, "standard_error": 0.065, "cells": 128, "mean_from_the_stack_with_no_layer": 0.129}, "r2SCAN": {"vacuum_step_hafnia_less_silica_eV": -1.112, "slab_gap_eV": 2.586, "highest_filled_state_shares": {"Si": 0.0, "O": 0.96, "Hf": 0.04, "Pa": 0.0, "Ga": 0.0}, "lowest_empty_state_shares": {"Si": 0.0, "O": 0.11, "Hf": 0.0, "Pa": 0.89, "Ga": 0.0}, "threshold_shift_V": -0.666, "largest_force_left_eV_per_angstrom": 0.563, "dopants": {"Ga": {"effective_coordination_number": 4.37, "oxygen_bond_angstrom": 1.883, "share_of_its_oxygens_on_Si": 0.62, "share_of_its_oxygens_on_Hf": 0.38}, "Pa": {"effective_coordination_number": 5.34, "oxygen_bond_angstrom": 2.189, "share_of_its_oxygens_on_Si": 0.23, "share_of_its_oxygens_on_Hf": 0.58}}, "Si_O_Si_bridges": 41, "oxygens_on_one_Si": 14, "O_O_bonds": 0}, "structure_from_the_learned_potentials": {"cell_angstrom": [10.5, 10.5, 29.0], "elements": "Si O O Si O O O O O O O O O O Si O O O O Si O Si O Si O O O Si O O Si O Si Si O O O O O Si O O Si Si Si Si Si O O O O O O Si Si O O O Si Si Si Si O O O O O O Si Si O O O O O Hf O O Hf Hf O O O Hf Hf O Hf O Hf O O Hf O O O O O O O O O O Hf Hf O Hf O Hf Hf Hf O O Hf O O O O O O O O Hf O O O O O O Hf O O Hf O Hf Hf O Hf O Hf Hf Hf O O O Pa O O Ga O Pa O O Pa O O Pa O O O O Pa O O O O O Pa Ga O O", "tags": "01100000110010110111111101010010011001101110101111100110110000110000011012222112121222122211122222122121112111112111221112112121122211112221212211111111111111111111111111", "positions_angstrom": [[5.218, 5.362, 7.802], [3.2, 9.189, 12.367], [7.991, 3.755, 9.17], [4.324, 3.213, 5.914], [1.137, 1.319, 5.729], [6.629, 0.207, 5.932], [0.399, 10.289, 7.884], [4.559, 6.758, 7.244], [1.638, 5.361, 9.197], [0.504, 1.282, 16.532], [2.836, 3.386, 5.272], [2.194, 7.564, 6.459], [0.834, 7.952, 9.629], [7.838, 1.337, 8.049], [1.497, 3.7, 9.016], [7.186, 5.969, 10.962], [4.456, 1.588, 6.042], [9.186, 9.436, 9.659], [5.365, 4.208, 11.678], [8.793, 9.908, 13.802], [5.19, 5.481, 9.397], [4.243, 9.975, 9.238], [4.876, 0.417, 14.913], [6.26, 2.826, 11.79], [0.028, 6.51, 5.311], [0.62, 0.037, 11.054], [10.154, 7.907, 7.464], [5.587, 5.69, 10.956], [5.563, 3.87, 5.037], [4.366, 4.037, 7.336], [0.738, 6.411, 10.135], [4.326, 9.26, 6.091], [7.028, 4.199, 5.739], [9.335, 4.592, 8.827], [9.67, 5.782, 9.931], [3.38, 8.829, 8.456], [7.637, 2.713, 5.948], [7.474, 0.284, 14.262], [5.08, 9.177, 10.379], [1.472, 2.885, 6.008], [5.617, 1.724, 12.83], [8.795, 10.046, 12.19], [0.684, 10.395, 15.697], [0.607, 7.782, 6.141], [1.873, 3.157, 11.961], [0.201, 0.11, 6.262], [9.547, 0.019, 10.856], [5.509, 3.106, 15.476], [7.718, 3.306, 12.34], [5.241, 1.631, 17.889], [5.756, 9.466, 12.817], [1.792, 2.91, 7.6], [9.182, 0.542, 5.951], [4.737, 8.609, 11.866], [7.822, 2.127, 9.457], [9.522, 5.233, 7.361], [6.443, 2.108, 10.334], [3.294, 0.51, 9.989], [10.381, 8.952, 8.697], [7.81, 1.194, 6.447], [5.103, 0.162, 6.484], [3.623, 8.076, 7.03], [10.411, 3.433, 9.099], [8.96, 1.458, 10.381], [5.194, 0.178, 8.091], [0.514, 9.245, 5.427], [6.644, 5.122, 7.034], [0.252, 3.848, 5.535], [9.777, 5.136, 5.773], [5.959, 0.322, 13.696], [2.176, 3.108, 10.357], [8.309, 4.967, 5.052], [1.974, 4.078, 18.322], [5.466, 8.382, 22.138], [5.467, 5.664, 21.953], [1.969, 6.918, 23.535], [1.968, 5.664, 21.953], [8.814, 7.195, 17.201], [8.966, 5.481, 19.836], [5.464, 1.662, 23.527], [7.141, 9.704, 20.277], [3.714, 0.37, 23.891], [3.725, 6.88, 20.165], [7.215, 9.5, 22.424], [0.216, 4.255, 22.441], [1.963, 3.138, 22.145], [8.162, 6.796, 15.288], [7.212, 2.81, 23.961], [8.962, 1.663, 23.529], [8.965, 3.141, 22.148], [1.665, 7.379, 14.523], [1.947, 5.649, 19.783], [0.214, 1.583, 19.229], [7.215, 8.064, 23.957], [1.959, 0.414, 21.94], [8.97, 5.669, 21.96], [8.962, 0.416, 21.94], [1.968, 8.385, 22.137], [8.74, 2.9, 16.066], [0.213, 2.809, 23.963], [5.464, 0.412, 21.939], [8.649, 9.785, 18.175], [3.715, 4.252, 22.434], [1.816, 0.477, 19.819], [3.708, 9.635, 20.334], [5.531, 5.762, 19.838], [3.717, 8.066, 23.956], [0.363, 7.271, 17.37], [4.078, 0.193, 16.779], [3.773, 3.101, 18.554], [4.379, 7.629, 14.162], [3.729, 4.411, 20.24], [5.466, 6.916, 23.536], [0.045, 6.745, 19.288], [3.547, 5.096, 15.368], [3.592, 1.682, 19.881], [7.212, 0.368, 23.896], [3.719, 5.621, 23.908], [7.411, 6.909, 19.566], [1.471, 3.466, 14.986], [5.284, 7.042, 18.165], [3.716, 9.501, 22.42], [7.156, 4.526, 20.367], [0.442, 9.057, 16.553], [7.216, 5.621, 23.914], [2.265, 6.976, 18.128], [8.966, 8.387, 22.146], [3.144, 2.142, 16.707], [9.03, 0.448, 19.702], [5.466, 3.137, 22.142], [0.224, 5.622, 23.917], [1.962, 1.662, 23.528], [8.914, 4.192, 18.249], [5.68, 0.586, 19.741], [7.297, 8.374, 18.167], [3.843, 8.576, 16.523], [0.217, 9.503, 22.422], [0.211, 0.368, 23.897], [8.968, 6.92, 23.542], [3.707, 8.332, 18.746], [7.215, 4.255, 22.439], [7.389, 1.661, 19.35], [3.713, 2.81, 23.957], [0.22, 8.066, 23.956], [3.633, 3.005, 14.763], [5.431, 9.665, 18.229], [9.645, 5.642, 14.191], [2.893, 8.748, 14.305], [6.911, 5.342, 16.227], [8.585, 5.227, 12.333], [2.604, 10.15, 18.133], [7.204, 5.98, 13.639], [4.925, 6.743, 15.917], [6.662, 8.034, 16.113], [2.877, 4.196, 12.8], [7.099, 3.4, 17.168], [2.358, 1.731, 12.594], [4.833, 6.966, 11.655], [0.921, 6.359, 11.742], [5.39, 4.344, 18.27], [1.321, 5.493, 13.838], [2.269, 10.314, 15.142], [0.254, 9.753, 20.328], [0.395, 5.443, 16.476], [0.428, 3.795, 12.384], [0.247, 4.527, 20.394], [0.254, 3.325, 16.96], [2.344, 0.223, 11.495], [8.706, 8.36, 14.217], [10.165, 0.005, 14.429]]}, "structure_after_r2SCAN": {"cell_angstrom": [10.5, 10.5, 29.0], "elements": "Si O O Si O O O O O O O O O O Si O O O O Si O Si O Si O O O Si O O Si O Si Si O O O O O Si O O Si Si Si Si Si O O O O O O Si Si O O O Si Si Si Si O O O O O O Si Si O O O O O Hf O O Hf Hf O O O Hf Hf O Hf O Hf O O Hf O O O O O O O O O O Hf Hf O Hf O Hf Hf Hf O O Hf O O O O O O O O Hf O O O O O O Hf O O Hf O Hf Hf O Hf O Hf Hf Hf O O O Pa O O Ga O Pa O O Pa O O Pa O O O O Pa O O O O O Pa Ga O O", "tags": "01100000110010110111111101010010011001101110101111100110110000110000011012222112121222122211122222122121112111112111221112112121122211112221212211111111111111111111111111", "positions_angstrom": [[5.218, 5.362, 7.802], [3.189, 9.247, 12.385], [8.056, 3.797, 9.233], [4.324, 3.213, 5.914], [1.137, 1.319, 5.729], [6.629, 0.207, 5.932], [0.399, 10.289, 7.884], [4.559, 6.758, 7.244], [1.698, 5.388, 9.075], [0.634, 1.535, 16.133], [2.836, 3.386, 5.272], [2.194, 7.564, 6.459], [0.872, 7.988, 9.609], [7.838, 1.337, 8.049], [1.536, 3.731, 8.966], [7.216, 5.977, 10.901], [4.456, 1.588, 6.042], [9.171, 9.423, 9.631], [5.396, 4.237, 11.677], [8.836, 9.947, 13.718], [5.197, 5.418, 9.385], [4.247, 9.968, 9.248], [4.9, 0.61, 14.67], [6.264, 2.846, 11.652], [0.028, 6.51, 5.311], [0.602, 0.056, 11.039], [10.154, 7.907, 7.464], [5.622, 5.704, 10.906], [5.563, 3.87, 5.037], [4.366, 4.037, 7.336], [0.889, 6.442, 10.076], [4.326, 9.26, 6.091], [7.028, 4.199, 5.739], [9.393, 4.623, 8.833], [9.791, 5.804, 9.951], [3.38, 8.829, 8.456], [7.637, 2.713, 5.948], [7.51, 0.336, 14.153], [5.03, 9.165, 10.414], [1.472, 2.885, 6.008], [5.599, 1.749, 12.659], [8.742, 9.977, 12.108], [0.75, 10.603, 15.398], [0.607, 7.782, 6.141], [1.81, 3.191, 11.85], [0.201, 0.11, 6.262], [9.533, 0.01, 10.82], [5.613, 3.342, 15.155], [7.732, 3.229, 12.221], [5.345, 1.913, 17.542], [5.821, 9.496, 12.73], [1.792, 2.91, 7.6], [9.182, 0.542, 5.951], [4.7, 8.578, 11.924], [7.842, 2.151, 9.427], [9.522, 5.233, 7.361], [6.402, 2.16, 10.192], [3.296, 0.517, 9.984], [10.381, 8.952, 8.697], [7.81, 1.194, 6.447], [5.103, 0.162, 6.484], [3.623, 8.076, 7.03], [10.453, 3.46, 9.103], [8.938, 1.456, 10.373], [5.194, 0.178, 8.091], [0.514, 9.245, 5.427], [6.644, 5.122, 7.034], [0.252, 3.848, 5.535], [9.777, 5.136, 5.773], [6.025, 0.371, 13.526], [2.222, 3.124, 10.284], [8.309, 4.967, 5.052], [1.99, 4.312, 17.816], [5.494, 8.475, 21.644], [5.496, 5.756, 21.459], [1.998, 7.011, 23.041], [1.997, 5.757, 21.459], [8.888, 7.434, 17.039], [9.036, 5.763, 19.376], [5.492, 1.755, 23.033], [7.18, 9.85, 19.782], [3.742, 0.462, 23.397], [3.763, 7.02, 19.695], [7.243, 9.593, 21.93], [0.245, 4.348, 21.947], [1.992, 3.23, 21.651], [8.528, 6.697, 15.111], [7.241, 2.902, 23.467], [8.991, 1.755, 23.035], [8.994, 3.234, 21.654], [1.719, 7.505, 14.762], [1.963, 5.835, 19.331], [0.262, 1.784, 18.734], [7.243, 8.157, 23.463], [1.988, 0.507, 21.446], [8.998, 5.761, 21.466], [8.991, 0.508, 21.446], [1.996, 8.477, 21.643], [8.761, 2.882, 15.964], [0.242, 2.902, 23.468], [5.492, 0.504, 21.445], [8.551, 10.107, 17.653], [3.744, 4.345, 21.94], [1.858, 0.608, 19.356], [3.723, 9.757, 19.859], [5.589, 5.955, 19.38], [3.746, 8.159, 23.462], [0.476, 7.492, 16.873], [4.095, 0.375, 16.465], [3.776, 3.309, 18.134], [4.458, 7.677, 13.783], [3.737, 4.536, 19.791], [5.495, 7.009, 23.042], [0.18, 6.934, 18.843], [3.718, 5.239, 14.88], [3.59, 1.814, 19.389], [7.241, 0.461, 23.402], [3.748, 5.714, 23.414], [7.415, 7.127, 19.256], [1.526, 3.818, 14.862], [5.386, 7.268, 17.734], [3.745, 9.594, 21.926], [7.195, 4.66, 19.799], [0.407, 9.378, 16.386], [7.245, 5.714, 23.42], [2.324, 7.134, 17.637], [8.995, 8.48, 21.652], [3.242, 2.314, 16.294], [9.085, 0.607, 19.23], [5.495, 3.229, 21.648], [0.252, 5.714, 23.423], [1.991, 1.755, 23.034], [9.052, 4.349, 17.898], [5.721, 0.767, 19.328], [7.318, 8.57, 17.79], [3.984, 8.744, 16.035], [0.246, 9.595, 21.928], [0.24, 0.46, 23.403], [8.997, 7.012, 23.048], [3.763, 8.454, 18.272], [7.244, 4.348, 21.945], [7.437, 1.878, 19.003], [3.742, 2.903, 23.463], [0.249, 8.158, 23.462], [3.8, 3.088, 14.375], [5.443, 9.902, 17.797], [9.835, 6.006, 13.561], [3.016, 8.806, 14.36], [7.134, 5.419, 16.139], [8.646, 5.103, 12.143], [2.604, 10.237, 17.701], [7.352, 5.874, 13.612], [5.246, 6.695, 15.449], [6.785, 7.998, 15.706], [2.859, 4.229, 12.624], [7.113, 3.477, 17.055], [2.328, 1.797, 12.533], [4.839, 6.957, 11.53], [1.313, 6.384, 11.623], [5.324, 4.592, 17.793], [1.489, 5.674, 13.739], [2.317, 10.47, 14.896], [0.257, 9.908, 19.81], [-0.005, 5.756, 15.884], [0.368, 3.856, 12.203], [0.281, 4.694, 19.907], [0.218, 3.448, 16.732], [2.335, 0.22, 11.48], [8.894, 8.442, 14.252], [10.218, 0.166, 14.155]]}, "run_times": ["melt and quench of 2 cells with the learned potential PET-MAD, 64 runs (170 atoms): 2,707 to 6,638 s each on 4 vCPUs (AMD EPYC, Intel Xeon).", "r²SCAN relaxation, 128 runs (170 atoms): 291 to 1,567 s each on 16 vCPUs (AMD EPYC, Intel Xeon).", "HSE06 single point, 4 runs (170 atoms): 476 to 1,054 s each on 16 vCPUs (AMD EPYC, Intel Xeon)."]}